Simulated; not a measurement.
{"formula": "BaSrBi", "space_group": "F-43m", "property": "relaxed structure and formation energy", "method": {"name": "r²SCAN+rVV10", "program": "our DFT code"}, "notes": ["A learned potential took the relaxation's first steps, and DFT finished it. No distortion of lower symmetry was looked for, except any that an order of spins or orbitals brings, so the crystal may be unstable against one.", "The values with spin–orbit coupling rest on a further run, with no atom moved. All the others leave it out. In our tests on six compounds, our DFT code and VASP differed by 0.01 eV per atom on average in the coupling's effect on the formation energy.", "The hull is built from a list of measured and predicted phases of these elements, in the same method. Most of those were relaxed by a learned potential and then loosely by DFT, which in a few left the potential's cell as it was.", "Without spin–orbit coupling, which lowers free atoms of Tl, Pb, Bi and Po, the cohesive energy is too high.", "The states at the Fermi level are averaged over about 0.1 eV.", "The formation energy is relative to bcc Ba, fcc Sr (ferromagnetic in r²SCAN+rVV10, unlike the real metal; the moments lower that metal by about 8 meV per Sr atom) and rhombohedral Bi."], "structure": {"cell": {"a": 8.137}, "sites": [["Ba", "4a", 0, 0, 0], ["Sr", "4b", 0.5, 0.5, 0.5], ["Bi", "4c", 0.25, 0.25, 0.25]], "relaxed_in": "r²SCAN+rVV10", "before_relaxation": {"source": "a calculated one from the Open Quantum Materials Database", "space_group": "F-43m", "cell": {"a": 8.195}, "sites": [["Ba", "4a", 0, 0, 0], ["Sr", "4b", 0.5, 0.5, 0.5], ["Bi", "4c", 0.25, 0.25, 0.25]]}}, "values": {"formation_energy_eV_per_atom": -0.902, "energy_above_hull_meV_per_atom": 118, "cohesive_energy_eV_per_atom": 3.14, "band_gap_eV": 0.0, "states_at_fermi_level_per_eV_per_atom": 0.55, "unenhanced_sommerfeld_coefficient_mJ_per_K2_per_mol_of_atoms": 1.29, "density_g_per_cm3": 5.35, "volume_Å3_per_atom": 44.89, "magnetic_order": "none", "formation_energy_with_spin_orbit_eV_per_atom": -0.885, "band_gap_with_spin_orbit_eV": 0.0, "states_at_fermi_level_with_spin_orbit_per_eV_per_atom": 0.55, "dimensions_of_bonding": 3, "is_polar": false, "nearest_neighbours_Å": {"Ba–Bi": 3.52, "Sr–Bi": 3.52}, "neighbours": {"Ba": "4 Bi at 3.52 Å and 6 Sr at 4.07 Å", "Sr": "4 Bi at 3.52 Å and 6 Ba at 4.07 Å", "Bi": "4 Sr at 3.52 Å and 4 Ba at 3.52 Å"}, "lowest_mixture_of_other_formulas": [{"formula": "Ba5Bi3", "space_group": "P6_3/mcm", "share_of_atoms": 0.523, "formation_energy_eV_per_atom": -1.155, "structure_is_from": "the Materials Project"}, {"formula": "Sr5Bi3", "space_group": "P6_3/mcm", "share_of_atoms": 0.365, "formation_energy_eV_per_atom": -1.096, "structure_is_from": "the Materials Project"}, {"formula": "BaSr17", "space_group": "C2/m", "share_of_atoms": 0.111, "formation_energy_eV_per_atom": -0.011, "structure_is_by_analogy": true}], "energy_above_that_mixture_meV_per_atom": 105}, "notes_on_the_results": {"notes": ["The crystal lies 118 meV per atom above another structure of this formula, one from our own calculations in space group I4/mmm. That structure has a formation energy of −1.019 eV per atom and 42.0 Å³ per atom, and is listed with 6 atoms in its primitive cell. On its own mesh of k-points, that structure's gap is zero in r²SCAN+rVV10.", "Weak moments appear on a coarse mesh of k-points, but not on the finest."], "on_the_method": {"known_error": "On compounds with a large volume per atom in our tests, it missed measured formation enthalpies by 0.06 eV per atom and volumes by 1.7% on average. Its competing phases and elements may have used any of our builds. Put on one zero, their energies agreed within 0.13 meV per atom in nine of ten, but about one magnetic run in fifty ended in another state."}}, "run_times": {"relaxation_and_ground_state": ["The learned potential PET-MAD, first guess at the structure, which DFT may not use (3 atoms): 7 s on 4 vCPUs (AMD EPYC).", "Our DFT code, r²SCAN+rVV10 single point, 4 runs (3 atoms): from 4 s (6×6×6 k-mesh, light settings) to 12 s (4×4×4 k-mesh, spin-polarised) on 4 vCPUs (Intel Xeon), summing to 30 s.", "Our DFT code, r²SCAN+rVV10 relaxation, 2 runs (3 atoms, 7×7×7 k-mesh, spin-polarised, 4 steps): 17 to 33 s each on 4 vCPUs (Intel Xeon).", "Our DFT code, r²SCAN+rVV10 relaxation (3 atoms, 12×12×12 k-mesh, spin-polarised, 3 steps): 19 s on 16 vCPUs (Intel Xeon).", "Our DFT code, r²SCAN+rVV10 single point with band energies (3 atoms, 7×7×7 k-mesh, bands at 72 k-points): 11 s on 4 vCPUs (Intel Xeon).", "Our DFT code, r²SCAN+rVV10 single point with density of states (3 atoms, 1,024 k-points): 10 s on 4 vCPUs (Intel Xeon).", "Our DFT code, r²SCAN+rVV10+SOC single point with density of states (3 atoms, 1,024 k-points): 11 s on 16 vCPUs (Intel Xeon).", "Together these used 15 vCPU-minutes."]}}